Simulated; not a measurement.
{"formula": "Y3Ga5O12", "space_group": "Ia-3d", "property": "relaxed structure and ground state", "method": {"name": "PBE+D3", "program": "dft", "in_general": "The crystal is relaxed with density functional theory in a plane-wave PAW code, using PBE+D3, with spin. That is PBE, a GGA functional, with the D3(BJ) correction for dispersion forces. DFT starts from a learned potential's guess (PET-MAD or PET-OMat) where that lies near the starting structure, and from the starting structure too where the guess goes far. A few collinear magnetic orders are tried wherever a moment survives, and the relaxation keeps the starting symmetry unless such an order lowers it. All this is at 0 K, for perfectly ordered crystals, without zero-point energy, spin–orbit coupling or a Hubbard U."}, "structure": {"cell": {"a": 12.335}, "sites": [["Y", "24c", 0.125, 0, 0.25], ["Ga", "16a", 0, 0, 0], ["Ga", "24d", 0.375, 0, 0.25], ["O", "96h", 0.027, 0.0563, 0.6503]], "relaxed_in": "PBE+D3", "starting_structure": "a measured one from the Crystallography Open Database", "before_relaxation": {"space_group": "Ia-3d", "cell": {"a": 12.273}, "sites": [["Y", "24c", 0.125, 0, 0.25], ["Ga", "16a", 0, 0, 0], ["Ga", "24d", 0.375, 0, 0.25], ["O", "96h", 0.0274, 0.0546, 0.6493]]}}, "values": {"volume_Å3_per_atom": 11.73, "density_g_per_cm3": 5.71, "formation_energy_eV_per_atom": -2.616, "band_gap_eV": 3.51, "least_direct_gap_eV": 3.51, "magnetic_order": "none"}, "measured": ["Measured at an unlisted temperature: a = 12.273 Å (Nakatsuka et al., Acta Crystallographica B, 1995; COD 2101373). The relaxed volume is 1.5% larger. In the measured cell, the relaxed fractional coordinates put every atom within 0.03 Å of its measured place."], "notes_on_the_results": {"notes": ["Relaxed Y₃Ga₅O₁₂: space group Ia-3d, 80 atoms in the primitive cell, 11.73 Å³ per atom, 5.71 g/cm³", "Neighbours: Y has 8 O (4 at 2.35 and 4 at 2.43 Å). Ga1 has 6 O at 2.01 Å [GaO₆ octahedron, angles 84 to 96°]. Ga2 has 4 O at 1.86 Å [GaO₄ tetrahedron, angles 99 to 115°]. O has 2 Ga at 1.86 and 2.01 Å (126° apart) and 2 Y at 2.35 and 2.43 Å. The shortest Y–Ga distance is 3.08 Å, Ga–Ga 3.45 Å and Y–Y 3.78 Å.", "Formation energy: −2.616 eV per atom, from hcp Y (space group P6_3/mmc), α-Ga (space group Cmce) and O₂ molecules.", "Magnetism: no moments survive from a start with parallel spins.", "Band gap (PBE+D3): 3.51 eV, direct, at Γ."]}, "run_times": {"this_calculation": ["The learned potential PET-MAD, first guess at the structure, which DFT may not use (80 atoms): 13 s on 4 vCPUs (AMD EPYC).", "PBE+D3 single point, 2 runs (80 atoms): 15 s (4×4×4 k-mesh) and 22 s (3×3×3 k-mesh, spin-polarised) on 16 vCPUs (AMD EPYC).", "PBE+D3 relaxation (80 atoms, 3×3×3 k-mesh, 5 steps): 43 s on 16 vCPUs (AMD EPYC).", "PBE+D3 single point with band energies, 2 runs (80 atoms, 3×3×3 k-mesh): 14 s (bands at 2 k-points) and 20 s (bands at 8 k-points) on 16 vCPUs (AMD EPYC).", "s-dftd3, D3 dispersion energies at several volumes (80 atoms): 2 s on 4 vCPUs (AMD EPYC).", "Together these used 31 vCPU-minutes."]}}